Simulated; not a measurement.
{"formula": "Rb3NaPb4", "space_group": "Cmcm", "property": "orbital make-up of the electronic states", "method": {"name": "r²SCAN, with Löwdin's projections of the states", "program": "our DFT code", "known_error": "In our tests on 61 crystals, our DFT code and VASP agreed within 0.05 eV on a centre and 1 point on a share nine times in ten, but another choice of orbitals often changes a share by 10 to 60% of itself, and typically moves a centre by 0.1 eV, or by 0.3 for an early metal's d and 0.7 for a metal's p."}, "notes": ["Our DFT code projects the states on free atoms' orbitals, made orthogonal by Löwdin's method, and our own script averages over energy, so counts and shares are approximate.", "A shell's centre is the mean energy of the middle 80% of its filled states, over all its element's atoms, and its marks are the means around their 10% and 90% points. Its count includes its share of the bonds, so a formally empty shell has one too.", "Energies are from the valence-band top, and states are counted down to −17 eV. A shell may have gaps between its marks, so its centre is a mean and needn't be a level. Weight in a distant band can pull a mark far out, and the centre too.", "The shares of the highest filled and the lowest empty state are means over any states that are degenerate with them. Those within 0.3 eV can differ, since a flatter band nearby can outweigh that state.", "These states are calculated without spin–orbit coupling, which would split Pb 6p and Rb 4p.", "The remaining notes are on the crystal's structure and ground state.", "Without spin–orbit coupling, the gap in r²SCAN of a compound of Pb, Bi or Po can be far wider than the real one, as it is in PbTe and Bi₂Te₃."], "caution": "Some of these results are doubtful; see the notes after them.", "structure": {"cell": {"a": 7.175, "b": 17.062, "c": 10.951}, "sites": [["Rb", "4c", 0, 0.2373, 0.25], ["Rb", "8f", 0, 0.389, 0.552], ["Na", "4a", 0, 0, 0], ["Pb", "8f", 0, 0.1761, 0.6105], ["Pb", "8g", 0.2279, 0.9508, 0.25]], "relaxed_in": "r²SCAN", "starting_structure": "a calculated one, made by putting other elements into a structure from the Materials Project or the Crystallography Open Database and relaxing it with the learned potential PET-OMat"}, "values": {"filled_shells": {"Rb 4p": {"electrons_per_atom": 6.0, "centre_eV": -12.94, "lower_mark_eV": -13.1, "upper_mark_eV": -12.8}, "Pb 6s": {"electrons_per_atom": 1.7, "centre_eV": -8.03, "lower_mark_eV": -10.4, "upper_mark_eV": -5.8}, "Pb 6p": {"electrons_per_atom": 2.9, "centre_eV": -1.46, "lower_mark_eV": -5.4, "upper_mark_eV": -0.6}}, "shares_within_0.3_eV_of_the_valence_band_top_percent": {"Pb 6p": 86, "Pb 6s": 6, "the rest": 7}, "shares_within_0.3_eV_of_the_conduction_band_bottom_percent": {"Pb 6p": 44, "Pb 6s": 14, "the rest": 41}, "shares_of_the_highest_filled_state_percent": {"Pb 6p": 87, "Pb 6s": 6, "the rest": 7}, "shares_of_the_lowest_empty_state_percent": {"Pb 6p": 34, "Pb 6s": 16, "the rest": 50}}, "ground_state": {"method": "r²SCAN", "program": "our DFT code", "energy_above_hull_meV_per_atom": 0, "magnetic_order": "none"}, "notes_on_the_results": {"notes": ["The highest energy at which Rb 4p holds most of the states is −12.79 eV, and the next band begins 2.25 eV above that.", "The rest of the states lies in shells that aren't named, such as most elements' outer s, or in no orbital, as between the atoms. At the conduction-band bottom it is so large that the named shells are a poor description. Most metals' empty p shells aren't projected on, so their neighbours' counts and shares take in part of that weight."]}, "run_times": {"this_property": ["Our DFT code, r²SCAN single point with density of states (16 atoms, 75 k-points, 405-point k-mesh for the density of states): 66 s on 16 vCPUs (Intel Xeon)."]}}